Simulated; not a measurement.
{"formula": "La4CICl4", "space_group": "C2/m", "property": "band gap", "method": {"name": "HSE06, without phonons or spin–orbit coupling", "program": "dft", "known_error": "In our tests HSE06 left no gap in two magnets that are measured to have one of about 1 eV or more."}, "notes": ["The calculation keeps the crystal's symmetry, so it could miss a gap that needs orbitals or charges to order, or atoms to pair.", "The remaining notes are on the crystal's structure and ground state.", "Without a U, r²SCAN+rVV10 can turn an insulating oxide or halide with moments into a metal.", "r²SCAN+rVV10 can give a metal moments that are too large, or that the real one lacks, and can choose the wrong order."], "caution": "The crystal's structure or ground state is in some doubt; see the notes after the results.", "structure": {"cell": {"a": 17.86, "b": 4.025, "c": 8.865, "beta": 109.08}, "sites": [["La", "4i", 0.1523, 0, 0.0908], ["La", "4i", 0.5043, 0, 0.2014], ["C", "2a", 0, 0, 0], ["I", "2c", 0, 0, 0.5], ["Cl", "4i", 0.3318, 0, 0.1415], ["Cl", "4i", 0.3231, 0, 0.664]], "relaxed_in": "r²SCAN+rVV10", "starting_structure": "a calculated one from the Open Quantum Materials Database"}, "values": {"band_gap_eV": 0.0}, "ground_state": {"method": "r²SCAN+rVV10", "program": "dft", "energy_above_hull_meV_per_atom": 35, "band_gap_eV": 0.0, "band_gap_with_spin_orbit_eV": 0.0, "magnetic_order": "ferromagnetic", "kind_of_order_is_decided_in_this_method": false}, "notes_on_the_results": {"notes": ["Neither spin has a gap at the Fermi level in HSE06.", "The remaining notes are on the crystal's structure and ground state.", "The magnetic order is undecided, since the lowest states are too close to rank with confidence."]}, "run_times": {"this_property": ["HSE06 single point with band energies (10 atoms, 60 k-points, bands at 11 k-points, spin-polarised): 93 s on 16 vCPUs (Intel Xeon)."]}}